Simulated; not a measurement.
{"formula": "La4AsP2N", "space_group": "Cmcm", "property": "refractive index and optical absorption", "method": {"name": "r²SCAN+rVV10 by independent particles, moved to HSE06's gap, without excitons, local fields, phonons or spin–orbit coupling", "program": "dft", "known_error": "In our tests on 54 crystals with direct gaps over 1.2 eV, it missed the refractive index measured below the gap by 3% on average, while Abbe numbers were about a quarter too high, and absorption near the edge was often only half the measured."}, "notes": ["r²SCAN+rVV10 misplaces the f levels of La, so the transitions from or to them are unreliable.", "Coordinates of k are in the reciprocal axes of the conventional cell."], "caution": "The crystal's structure or ground state is in some doubt; see the notes after the results.", "structure": {"cell": {"a": 4.225, "b": 14.045, "c": 14.672}, "sites": [["La", "4a", 0, 0, 0], ["La", "4c", 0, 0.4348, 0.25], ["La", "8f", 0, 0.2631, 0.6303], ["As", "4c", 0, 0.1109, 0.25], ["P", "8f", 0, 0.3676, 0.0524], ["N", "4c", 0, 0.843, 0.25]], "relaxed_in": "r²SCAN+rVV10", "starting_structure": "a calculated one from the Alexandria database"}, "values": {"refractive_index_at_long_wavelengths": 3.45, "electronic_permittivity": 11.9, "refractive_index_at_589_nm": 3.55, "refractive_index_at_589_nm_by_polarisation": {"along a": 3.29, "along b": 3.51, "along c": 3.82}, "birefringence_at_long_wavelengths": 0.341, "birefringence_at_589_nm": 0.533, "abbe_number": null, "onset_of_direct_absorption_at_1_per_μm_eV": 0.58, "onset_above_band_gap_eV": 0.19, "onset_of_direct_absorption_at_10_per_μm_eV": 1.6, "direct_absorption_at_589_nm_per_μm": 27, "efficiency_of_an_ideal_solar_cell_0.5_μm_thick_by_direct_absorption_percent": 8.2}, "ground_state": {"method": "r²SCAN+rVV10", "program": "dft", "energy_above_hull_meV_per_atom": 115, "magnetic_order": "none"}, "notes_on_the_results": {"notes": ["Every transition is moved up by 0.19 eV, which makes the least direct gap 0.55 eV, as in HSE06. The band gap in HSE06 is 0.39 eV, and without phonons nothing is absorbed between the two.", "The transition across r²SCAN+rVV10's least direct gap, at the zone-boundary point k = (0, 1, 0), is weak: its Kane energy 2|p|²/m is 0.88 eV, as a mean over polarisations (2.6 along a, 0.00 along b and 0.00 along c). The first transition at that point whose mean Kane energy is 1 eV or more lies 1.20 eV higher.", "Some polarisation reaches 1 per μm at 0.55 eV, and at 1.19 eV all of them do, a spread of 0.64 eV. By axis, it is first reached at 0.55 eV along a, 0.99 eV along b and 1.19 eV along c.", "Up to 8 eV, the mean ε₂, smoothed by 0.1 eV, has a peak of 10 at 3.7 eV.", "Light of 589 nm lies above the direct gap, so the index there is the real part of a complex one, which we haven't tested and which can change fast with the wavelength. The mean index doesn't rise from 656 nm to 486, where it is 3.55 and 3.28, so it has no Abbe number.", "Sunlight (AM1.5G) offers 67.1 mA/cm² above the band gap of 0.39 eV, of which a film 500 nm thick on a mirror, with no reflection at its front, absorbs 62.0 by direct transitions. With only the radiative loss of a perfect absorber with that gap, a film's efficiency would be 8.2%.", "The onsets share the error of HSE06's gap. In our tests on 27 semiconductors to which it gave under 1 eV, HSE06 missed the measured gap by 0.2 eV on average.", "The remaining notes are on the crystal's structure and ground state.", "In r²SCAN+rVV10, a gap as narrow as this crystal's is often half the real one, or less."]}, "run_times": {"this_property": ["HSE06 single point with band energies, 2 runs (16 atoms, 40 k-points, bands at 4 k-points): 28 to 35 s each on 32 vCPUs (AMD EPYC).", "r²SCAN+rVV10 single point with independent-particle optics (16 atoms, 80 k-points, 40-point k-mesh for the optics, 248 bands, k·p interpolation between the k-points): 3.0 min on 4 vCPUs (AMD EPYC).", "r²SCAN+rVV10 single point with independent-particle optics (16 atoms, 80 k-points, 1 k-point for the optics, 117 empty bands): 61 s on 4 vCPUs (AMD EPYC).", "Together these used 50 vCPU-minutes."]}}